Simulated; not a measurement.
{"material": "monolayer GaS on Cu(110)", "family": "contacts to monolayer semiconductors", "design": {"channel": "GaS", "contact": "Cu", "face": "(110)"}, "system": "monolayer GaS on Cu(110)", "channel": "GaS", "contact": "Cu", "contact_structure": "fcc", "contact_face": "(110)", "method": "One unstrained sheet on a slab of the contact, relaxed in r²SCAN+rVV10 by our DFT code, with 0.1 eV of Gaussian smearing, from a structure that the learned potential PET-MAD had chosen and relaxed. The Fermi level and the electrostatic potential are from r²SCAN+rVV10 single points in our DFT code. The work of separation is from r²SCAN+rVV10 single points on the whole and its two parts, in our DFT code. The free sheet's HSE06 band edges, from our DFT code, with corrections for spin–orbit coupling and the k-mesh from r²SCAN+rVV10 in VASP 6.6.1 (our patched build), are placed by the electrostatic potential at the sheet's innermost atoms. The values are the cells' weighted mean. The sheet can shift the work function even of this contact's underside, so that is taken from a single point on each bare slab, with the contact's atoms left in place, in r²SCAN+rVV10 in our DFT code. The change in the vacuum level is counted from that bare underside too, so it includes any change that the sheet makes by moving the contact's top atoms.", "check_against_measurements": {"summary": "Against published spectra of 18 monolayers on clean conductors (such as those of Bruix et al.), hole barriers were 0.20 eV off (root mean square, and 0.64 at worst), and the change from one channel to another 0.13 eV off, while three monolayer transistors' electron barriers (Xing et al. and Liu et al.) were 0.16 to 0.63 eV under the calculated ones. The change from one contact to another is much less sure: in those spectra it was 0.23 eV off, no better than predicting no change (0.20), and in devices, mostly of thicker flakes that were calculated as one sheet, it was 0.34 eV off against 0.42, a gain that rests on one laboratory's series, with only 5 of 14 large calculated changes measured at half their size or more. One more measured contact gave no result, as its relaxation didn't settle. A later comparison, with one spectrum each of MoSSe, WSSe, PtTe₂, phosphorene, arsenene and PbI₂ (such as that of Sakano et al.), was worse: their hole barriers were 0.38 eV off (0.73 for phosphorene), and a change of channel 0.41 eV, against 0.73 for predicting none. Beyond those, only the dichalcogenides of Mo and W, PtSe₂, InSe and GaSe were compared. The other properties, the metallic compounds and most of the other contacts weren't.", "properties": {"electron barrier": {"bar": "missed, with an error of 0.23 eV in a change of contact in spectra, against 0.20 for predicting no change, though it met the bar in devices and, over all the spectra, for a change of channel", "least_change_taken_as_resolved": "0.45 eV"}, "hole barrier": {"bar": "missed, with an error of 0.23 eV in a change of contact in spectra, against 0.20 for predicting no change, though it met the bar in devices and, over all the spectra, for a change of channel", "least_change_taken_as_resolved": "0.45 eV"}}, "failed": {"a barrier's change between two contacts, against spectra": "an error in a change of 0.23 eV, against a bar of 0.40 and 0.20 for predicting no change, though it beat that against devices"}}, "limits": "This is an ideal, clean and static contact to an undoped sheet, unlike a metal that is evaporated straight onto one. The free sheet's edges are moved rigidly, which leaves out the contact's screening of the gap and the mixing of their states. Barriers read from transistors can be far lower. Only pure Fe, Co and Ni have spin, and no charge density wave is looked for, though a contact's free top layer can relax into one. A thin slab's work function and the change in its vacuum level swing with its thickness, and the sheet can settle differently on each slab. Here the two slabs' changes are 0.17 eV apart (3.8% of the work function).", "caution": "Some of these results are doubtful; see the notes after them.", "definitions": "The electron barrier is the sheet's conduction edge less the Fermi level, and the hole barrier the Fermi level less its valence edge. The spacing is between the two facing planes of atoms. The work of separation parts the two without letting either relax.", "free_sheet": {"structure": "GaSe type", "lattice_A": [3.576, 3.576], "ionisation_energy_eV": 6.808, "electron_affinity_eV": 3.534}, "values": {"electron_barrier_eV": 0.518, "hole_barrier_eV": 2.756, "work_function_of_slab_underside_eV": 4.493, "vacuum_level_change_on_adding_sheet_eV": -0.408, "rigid_work_of_separation_J_per_m2": 0.746, "spacing_between_outer_planes_A": 2.181}, "cells": [{"contact_thickness": "7 planes", "contact_strains": [0.0042, -0.0161], "area_A2": 44.3, "weight": 0.5, "values": {"electron_barrier_eV": 0.533, "hole_barrier_eV": 2.742, "work_function_of_slab_underside_eV": 4.419, "vacuum_level_change_on_adding_sheet_eV": -0.323, "rigid_work_of_separation_J_per_m2": 0.723, "spacing_between_outer_planes_A": 2.217}, "largest_force_eV_per_A": 0.019, "structure_from_learned_potential": {"cell_A": [[3.576, 0.0, 0.0], [0.0, 12.387, 0.0], [0.0, 0.0, 28.368]], "symbols": ["Ga", "Ga", "S", "S", "Ga", "Ga", "S", "S", "Ga", "Ga", "S", "S", "Ga", "Ga", "S", "S", "Cu", "Cu", "Cu", "Cu", "Cu", "Cu", "Cu", "Cu", "Cu", "Cu", "Cu", "Cu", "Cu", "Cu", "Cu", "Cu", "Cu", "Cu", "Cu", "Cu", "Cu", "Cu", "Cu", "Cu", "Cu", "Cu", "Cu", "Cu", "Cu", "Cu", "Cu", "Cu", "Cu", "Cu", "Cu"], "positions_A": [[0.888, 1.604, 20.237], [0.924, 1.595, 17.764], [0.847, 3.673, 21.293], [0.788, 3.655, 16.594], [2.63, 4.702, 20.214], [2.603, 4.691, 17.735], [2.665, 6.75, 21.323], [2.729, 6.793, 16.661], [0.882, 7.801, 20.27], [0.921, 7.802, 17.807], [0.846, 9.858, 21.368], [0.814, 9.862, 16.701], [2.631, 10.884, 20.287], [2.621, 10.882, 17.825], [2.671, 12.97, 21.323], [2.738, 12.919, 16.67], [-0.047, 0.034, 14.47], [0.024, 2.506, 14.443], [0.025, 4.938, 14.432], [-0.054, 7.391, 14.472], [0.045, 9.901, 14.478], [1.788, 11.152, 13.25], [1.778, 1.246, 13.234], [1.808, 3.718, 13.215], [1.774, 6.189, 13.23], [1.79, 8.666, 13.249], [3.576, 9.91, 11.986], [3.576, 12.387, 11.986], [3.576, 2.478, 11.986], [3.576, 4.955, 11.986], [3.576, 7.432, 11.986], [1.788, 8.671, 10.697], [1.788, 11.149, 10.697], [1.788, 1.239, 10.697], [1.788, 3.716, 10.697], [1.788, 6.194, 10.697], [3.576, 7.432, 9.463], [3.576, 9.91, 9.463], [3.576, 0.0, 9.463], [3.576, 2.478, 9.463], [3.576, 4.955, 9.463], [1.788, 6.194, 8.141], [1.788, 8.671, 8.141], [1.788, 11.149, 8.141], [1.788, 1.239, 8.141], [1.788, 3.716, 8.141], [0.0, 4.955, 7.0], [0.0, 7.432, 7.0], [0.0, 9.91, 7.0], [0.0, 0.0, 7.0], [0.0, 2.478, 7.0]]}, "structure_after_dft": {"cell_A": [[3.576, 0.0, 0.0], [0.0, 12.387, 0.0], [0.0, 0.0, 28.368]], "symbols": ["Ga", "Ga", "S", "S", "Ga", "Ga", "S", "S", "Ga", "Ga", "S", "S", "Ga", "Ga", "S", "S", "Cu", "Cu", "Cu", "Cu", "Cu", "Cu", "Cu", "Cu", "Cu", "Cu", "Cu", "Cu", "Cu", "Cu", "Cu", "Cu", "Cu", "Cu", "Cu", "Cu", "Cu", "Cu", "Cu", "Cu", "Cu", "Cu", "Cu", "Cu", "Cu", "Cu", "Cu", "Cu", "Cu", "Cu", "Cu"], "positions_A": [[0.894, 1.599, 20.224], [0.921, 1.596, 17.787], [0.855, 3.672, 21.275], [0.788, 3.659, 16.617], [2.638, 4.708, 20.203], [2.608, 4.697, 17.762], [2.668, 6.749, 21.325], [2.728, 6.8, 16.69], [0.883, 7.802, 20.274], [0.916, 7.803, 17.843], [0.858, 9.858, 21.366], [0.8, 9.862, 16.729], [2.643, 10.884, 20.286], [2.611, 10.886, 17.856], [2.678, 12.971, 21.315], [2.737, 12.915, 16.688], [-0.04, 0.032, 14.478], [0.019, 2.506, 14.445], [0.029, 4.938, 14.434], [-0.048, 7.394, 14.479], [0.04, 9.902, 14.487], [1.789, 11.154, 13.261], [1.774, 1.248, 13.246], [1.813, 3.716, 13.225], [1.774, 6.186, 13.241], [1.79, 8.665, 13.26], [3.576, 9.91, 11.979], [3.576, 12.387, 11.979], [3.576, 2.478, 11.979], [3.576, 4.955, 11.979], [3.576, 7.432, 11.979], [1.788, 8.671, 10.693], [1.788, 11.149, 10.693], [1.788, 1.239, 10.693], [1.788, 3.716, 10.693], [1.788, 6.194, 10.693], [3.576, 7.432, 9.456], [3.576, 9.91, 9.456], [3.576, 0.0, 9.456], [3.576, 2.478, 9.456], [3.576, 4.955, 9.456], [1.788, 6.194, 8.127], [1.788, 8.671, 8.127], [1.788, 11.149, 8.127], [1.788, 1.239, 8.127], [1.788, 3.716, 8.127], [0.0, 4.955, 6.981], [0.0, 7.432, 6.981], [0.0, 9.91, 6.981], [0.0, 0.0, 6.981], [0.0, 2.478, 6.981]]}}, {"contact_thickness": "8 planes", "contact_strains": [0.0042, -0.0161], "area_A2": 44.3, "weight": 0.5, "values": {"electron_barrier_eV": 0.503, "hole_barrier_eV": 2.771, "work_function_of_slab_underside_eV": 4.566, "vacuum_level_change_on_adding_sheet_eV": -0.493, "rigid_work_of_separation_J_per_m2": 0.769, "spacing_between_outer_planes_A": 2.145}, "largest_force_eV_per_A": 0.017, "structure_from_learned_potential": {"cell_A": [[3.576, 0.0, 0.0], [0.0, 12.387, 0.0], [0.0, 0.0, 29.648]], "symbols": ["Ga", "Ga", "S", "S", "Ga", "Ga", "S", "S", "Ga", "Ga", "S", "S", "Ga", "Ga", "S", "S", "Cu", "Cu", "Cu", "Cu", "Cu", "Cu", "Cu", "Cu", "Cu", "Cu", "Cu", "Cu", "Cu", "Cu", "Cu", "Cu", "Cu", "Cu", "Cu", "Cu", "Cu", "Cu", "Cu", "Cu", "Cu", "Cu", "Cu", "Cu", "Cu", "Cu", "Cu", "Cu", "Cu", "Cu", "Cu", "Cu", "Cu", "Cu", "Cu", "Cu"], "positions_A": [[0.886, 1.603, 21.517], [0.923, 1.594, 19.043], [0.845, 3.671, 22.573], [0.785, 3.654, 17.873], [2.628, 4.698, 21.494], [2.6, 4.688, 19.014], [2.664, 6.747, 22.603], [2.727, 6.79, 17.941], [0.88, 7.798, 21.55], [0.919, 7.798, 19.087], [0.844, 9.855, 22.648], [0.812, 9.86, 17.985], [2.628, 10.884, 21.569], [2.617, 10.881, 19.108], [2.669, 12.969, 22.605], [2.736, 12.917, 17.951], [-0.048, 0.032, 15.748], [0.024, 2.505, 15.72], [0.026, 4.937, 15.71], [-0.055, 7.39, 15.75], [0.044, 9.9, 15.759], [1.788, 11.151, 14.526], [1.778, 1.245, 14.508], [1.808, 3.717, 14.489], [1.774, 6.189, 14.505], [1.789, 8.666, 14.525], [3.576, 9.91, 13.259], [3.576, 12.387, 13.259], [3.576, 2.478, 13.259], [3.576, 4.955, 13.259], [3.576, 7.432, 13.259], [1.788, 8.671, 11.974], [1.788, 11.149, 11.974], [1.788, 1.239, 11.974], [1.788, 3.716, 11.974], [1.788, 6.194, 11.974], [3.576, 7.432, 10.72], [3.576, 9.91, 10.72], [3.576, 0.0, 10.72], [3.576, 2.478, 10.72], [3.576, 4.955, 10.72], [1.788, 6.194, 9.46], [1.788, 8.671, 9.46], [1.788, 11.149, 9.46], [1.788, 1.239, 9.46], [1.788, 3.716, 9.46], [0.0, 4.955, 8.151], [0.0, 7.432, 8.151], [0.0, 9.91, 8.151], [0.0, 0.0, 8.151], [0.0, 2.478, 8.151], [1.788, 3.716, 7.0], [1.788, 6.194, 7.0], [1.788, 8.671, 7.0], [1.788, 11.149, 7.0], [1.788, 1.239, 7.0]]}, "structure_after_dft": {"cell_A": [[3.576, 0.0, 0.0], [0.0, 12.387, 0.0], [0.0, 0.0, 29.648]], "symbols": ["Ga", "Ga", "S", "S", "Ga", "Ga", "S", "S", "Ga", "Ga", "S", "S", "Ga", "Ga", "S", "S", "Cu", "Cu", "Cu", "Cu", "Cu", "Cu", "Cu", "Cu", "Cu", "Cu", "Cu", "Cu", "Cu", "Cu", "Cu", "Cu", "Cu", "Cu", "Cu", "Cu", "Cu", "Cu", "Cu", "Cu", "Cu", "Cu", "Cu", "Cu", "Cu", "Cu", "Cu", "Cu", "Cu", "Cu", "Cu", "Cu", "Cu", "Cu", "Cu", "Cu"], "positions_A": [[0.888, 1.602, 21.432], [0.918, 1.607, 18.989], [0.85, 3.673, 22.484], [0.764, 3.668, 17.788], [2.633, 4.707, 21.411], [2.591, 4.696, 18.965], [2.66, 6.749, 22.532], [2.725, 6.801, 17.885], [0.875, 7.802, 21.483], [0.91, 7.802, 19.052], [0.852, 9.86, 22.576], [0.789, 9.862, 17.934], [2.636, 10.885, 21.497], [2.603, 10.893, 19.066], [2.67, 12.973, 22.523], [2.74, 12.919, 17.882], [-0.043, 0.033, 15.733], [0.024, 2.507, 15.715], [0.038, 4.935, 15.71], [-0.053, 7.392, 15.739], [0.045, 9.903, 15.74], [1.789, 11.154, 14.533], [1.775, 1.252, 14.521], [1.816, 3.718, 14.502], [1.774, 6.181, 14.518], [1.791, 8.66, 14.533], [3.576, 9.91, 13.264], [3.576, 12.387, 13.264], [3.576, 2.478, 13.264], [3.576, 4.955, 13.264], [3.576, 7.432, 13.264], [1.788, 8.671, 11.997], [1.788, 11.149, 11.997], [1.788, 1.239, 11.997], [1.788, 3.716, 11.997], [1.788, 6.194, 11.997], [3.576, 7.432, 10.744], [3.576, 9.91, 10.744], [3.576, 0.0, 10.744], [3.576, 2.478, 10.744], [3.576, 4.955, 10.744], [1.788, 6.194, 9.495], [1.788, 8.671, 9.495], [1.788, 11.149, 9.495], [1.788, 1.239, 9.495], [1.788, 3.716, 9.495], [0.0, 4.955, 8.196], [0.0, 7.432, 8.196], [0.0, 9.91, 8.196], [0.0, 0.0, 8.196], [0.0, 2.478, 8.196], [1.788, 3.716, 7.052], [1.788, 6.194, 7.052], [1.788, 8.671, 7.052], [1.788, 11.149, 7.052], [1.788, 1.239, 7.052]]}}], "notes_on_the_results": {"notes": ["some of the sheet's atoms lie about a bond's length from the contact's, so mixed states may lie in its gap"]}, "run_times": ["starting structure from the learned potential PET-MAD, 2 runs (51 to 56 atoms): 31 to 35 s each on 16 vCPUs (Intel Xeon).", "r²SCAN+rVV10 relaxation in our DFT code, 2 runs (51 to 56 atoms): 187 to 497 s each on 16 vCPUs (AMD EPYC, Intel Xeon).", "r²SCAN+rVV10 single point in our DFT code, 2 runs (51 to 56 atoms): 260 to 296 s each on 16 vCPUs (Intel Xeon).", "r²SCAN+rVV10 single points on the whole and its two parts in our DFT code, 2 runs (51 to 56 atoms): 264 to 415 s each on 16 vCPUs (Intel Xeon).", "single point in r²SCAN+rVV10, in our DFT code, 2 runs (35 to 40 atoms): 69 to 122 s each on 8 vCPUs (AMD EPYC, Intel Xeon)."]}